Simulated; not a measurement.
{"formula": "RbBrO3", "space_group": "R3m", "property": "Seebeck coefficient against doping and temperature", "of": {"carriers": "holes"}, "method": {"name": "Boltzmann equation at a constant relaxation time, on HSE06's bands with spin–orbit coupling", "program": "The DFT code and BoltzTraP2 26.3.1", "known_error": "In our only tests with gaps over 1 eV in r²SCAN, on three oxides and TiCoSb, whose gaps reach 2.2 eV, it fell short of all 14 measured coefficients, typically by a third. Our tests had bands that were fitted to HSE06's levels at fewer k-points."}, "notes": ["Each mass is that of one parabolic band with as many holes and the same conductivity or Seebeck coefficient.", "The values without an axis are for grains of all orientations side by side.", "While one sign of carrier conducts, the coefficient depends on how the relaxation time changes with energy, and not on its length. The second set of values has scattering in proportion to the density of states, which in doped crystals missed measurements by more, nearly always falling short, and sometimes had the wrong sign.", "Doping only moves the Fermi level in the static crystal's bands, which is crude at 10²¹ per cm³. Phonon drag and polarons are left out, and whether the crystal can be so doped or so heated isn't calculated.", "The remaining notes are on the crystal's structure and ground state.", "The gap in r²SCAN is typically 20 to 30% too narrow, by our tests."], "caution": "Some of these results are doubtful; see the notes after them.", "structure": {"cell": {"a": 6.204, "c": 8.099}, "sites": [["Rb", "3a", 0, 0, 0], ["Br", "3a", 0, 0, 0.4731], ["O", "9b", 0.1409, 0.8591, 0.3877]], "relaxed_in": "r²SCAN", "starting_structure": "a calculated one from the Materials Project"}, "values": {"net_doping_per_cm3": [1e+18, 1e+19, 1e+20, 1e+21], "seebeck_coefficient_microvolt_per_K": {"300 K": [587, 390, 201, 67], "600 K": [686, 488, 294, 127], "900 K": [749, 551, 355, 174]}, "seebeck_coefficient_with_scattering_by_density_of_states_microvolt_per_K": {"300 K": [533, 336, 150, 23], "600 K": [620, 422, 227, 59], "900 K": [675, 477, 280, 98]}, "seebeck_coefficient_by_axis_microvolt_per_K": {"a": {"300 K": [590, 392, 203, 69], "600 K": [691, 493, 299, 134], "900 K": [759, 561, 365, 187]}, "c": {"300 K": [586, 388, 200, 65], "600 K": [682, 484, 290, 120], "900 K": [740, 542, 345, 162]}}, "conductivity_over_relaxation_time_1e18_per_ohm_m_s": {"300 K": [0.013, 0.13, 1.3, 10], "600 K": [0.011, 0.11, 1.1, 9.2], "900 K": [0.009, 0.09, 0.89, 7.7]}, "conductivity_over_relaxation_time_by_axis_1e18_per_ohm_m_s": {"a": {"300 K": [0.0089, 0.088, 0.87, 7.1], "600 K": [0.0076, 0.076, 0.75, 6.4], "900 K": [0.0064, 0.064, 0.63, 5.6]}, "c": {"300 K": [0.022, 0.22, 2.1, 17], "600 K": [0.018, 0.18, 1.8, 15], "900 K": [0.014, 0.14, 1.4, 12]}}, "fermi_level_below_the_valence_band_top_eV": {"300 K": [-0.11, -0.05, 0.02, 0.15], "600 K": [-0.29, -0.17, -0.04, 0.12], "900 K": [-0.49, -0.31, -0.13, 0.08]}, "conductivity_mass_in_electron_masses": {"300 K": [2.1, 2.1, 2.2, 2.7], "600 K": [2.5, 2.5, 2.6, 3.1], "900 K": [3.1, 3.1, 3.2, 3.7]}, "seebeck_mass_in_electron_masses": {"300 K": [2.1, 2.1, 2.1, 2.3], "600 K": [2.2, 2.2, 2.2, 2.4], "900 K": [2.4, 2.4, 2.4, 2.5]}, "highest_power_factor_over_relaxation_time_1e10_W_per_m_K2_s": {"300 K": 5.8, "600 K": 15, "900 K": 23}, "doping_at_that_power_factor_per_cm3": {"300 K": 3e+20, "600 K": 7e+20, "900 K": 1e+21}, "seebeck_coefficient_at_that_power_factor_microvolt_per_K": {"300 K": 137, "600 K": 145, "900 K": 174}, "gap_of_these_bands_eV": 5.32}, "ground_state": {"method": "r²SCAN", "program": "dft", "energy_above_hull_meV_per_atom": 134, "magnetic_order": "none"}, "notes_on_the_results": {"notes": ["HSE06's levels were calculated at every k-point. A rough fit to them, from r²SCAN's bands, served only to choose the first of those k-points.", "The bands have a gap of 5.32 eV, against a gap of 4.31 eV in r²SCAN with spin–orbit coupling.", "Within 0.3 eV of their top, the valence bands have maxima at the zone-boundary point k = (0, 0, 1.5) (one valley). Here k is in the reciprocal axes of the conventional cell. Valleys with a barrier of under 15 meV between them count as one. Where two bands cross, the interpolation can make the crossing look like a valley.", "The sums count the calculated bands' states within 1.2 eV of the band edges, with BoltzTraP2's limit on the Fermi function's argument (fd._FD_XMAX) set to 60. For the second set, our script finds the mean squared velocity at each energy in bins of 0.005 meV, on up to eight randomly shifted k-meshes.", "BoltzTraP2 interpolated the bands from 119 k-points that symmetry leaves distinct, and misses further points near the edges by about 1 meV. As a check, the sums were repeated with those further points in the interpolation, with other random shifts. That changes the given tables of Seebeck coefficients and conductivities by 1% or less, with a coefficient's size taken as at least 86 μV/K and at most 500.", "The highest power factor is sought among the dopings of 10¹⁷ to 10²¹ per cm³ that give the coefficient the carriers' own sign, and leave the Fermi level within 0.5 eV of the gap. At 900 K it is still rising at one of those limits.", "The remaining notes are on the crystal's structure and ground state.", "Learned potentials relaxed some other structures of this formula and put them higher, and DFT didn't calculate them, so one may still be lower."]}, "run_times": {"this_property": ["r²SCAN+SOC single point with band energies, 5 runs (5 atoms, 108 k-points): from 8 s (bands at 1 k-point) to 21 s (bands at 58 k-points) on 4 vCPUs (Intel Xeon), summing to 58 s.", "r²SCAN+SOC single point with band energies (5 atoms, 108 k-points, bands at 76 k-points): 9 s on 16 vCPUs (Intel Xeon).", "Gaussian-process model of a hybrid's correction to the bands, 4 runs: 1 to 2 s each on 4 vCPUs (AMD EPYC), summing to 7 s.", "HSE06+SOC single point with band energies, 3 runs (5 atoms, 54 k-points, light settings): from 29 s (bands at 20 k-points) to 69 s (bands at 28 k-points) on 16 vCPUs, summing to 2.4 min.", "HSE06+SOC single point with band energies (5 atoms, 54 k-points, bands at 139 k-points, light settings): 2.8 min on 16 vCPUs (Intel Xeon).", "BoltzTraP2, band interpolation and Boltzmann transport, 2 runs (5 atoms, 14 bands): 32 s (119 irreducible k-points) and 34 s (139 irreducible k-points) on 4 vCPUs (Intel Xeon).", "BoltzTraP2, band interpolation and search for valleys (5 atoms, 14 bands, 119 irreducible k-points): 2 s on 4 vCPUs (Intel Xeon).", "Together these used 93 vCPU-minutes."]}}